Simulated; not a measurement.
{"formula": "AgGaTe2", "space_group": "I-42d", "property": "the elastic constants, and the bulk, shear and Young's moduli, in a hybrid", "method": {"name": "small strains in a hybrid, starting from the crystal as relaxed in PBE0", "program": "dft", "run_in": "PBE0", "as_run": ["The DFT code strained the relaxed crystal in PBE0. Its stresses are corrected for a coarse k-mesh by runs of r²SCAN."], "in_general": "The crystal is strained slightly along each independent direction, in the hybrid that relaxed it and its own magnetic order. Each cell's atoms are relaxed on a coarse k-mesh, and r²SCAN's change of stress on a fine one corrects for that, except in a magnetic or correlated insulator, or where a strain nearly closes r²SCAN's gap. The moduli are Hill's means at 0 K. The DFT code relaxes the crystal and each strained cell's atoms, and gives the stresses. Our own scripts combine them and fit the constants."}, "notes": ["The DFT code strained the relaxed crystal in PBE0. Its stresses are corrected for a coarse k-mesh by runs of r²SCAN."], "structure": {"cell": {"a": 6.375, "c": 12.128}, "sites": [["Ag", "4a", 0, 0, 0], ["Ga", "4b", 0, 0, 0.5], ["Te", "8d", 0.2714, 0.25, 0.125]], "relaxed_in": "PBE0", "starting_structure": "a measured one from the Crystallography Open Database"}, "values": {"bulk_modulus_in_GPa": 45, "shear_modulus_in_GPa": 19, "Young's_modulus_in_GPa": 49}, "notes_on_the_results": {"notes": ["Elastic constants in GPa (atoms relaxed under strains of about 1%, x along a and y in the plane of a and b): C₁₁ = 62.1, C₁₂ = 36.2, C₁₃ = 37.6, C₃₃ = 59.1, C₄₄ = 24.9, C₆₆ = 25.4.", "A polycrystal, by Hill's mean: bulk modulus 45.1 GPa, shear modulus 18.6 GPa, Young's modulus 49.1 GPa, Poisson's ratio 0.32.", "Held at the hybrid's lattice and not its own, and with its atoms relaxed, r²SCAN gives a bulk modulus of 45.4 GPa and a shear modulus of 17.9 GPa."]}, "run_times": {"this_calculation": ["r²SCAN relaxation in a fixed cell for the elastic constants, 5 runs (8 atoms, 200 k-points): from 20 s (3 steps) to 85 s (6 steps) on 16 vCPUs, summing to 4.0 min.", "PBE0 relaxation in a fixed cell for the elastic constants, 4 runs (8 atoms, 32 k-points, 3 steps): 97 s to 4.8 min each on 16 vCPUs, summing to 13 min.", "r²SCAN single point for the elastic constants, 8 runs (8 atoms): from 9 s (32 k-points) to 41 s (200 k-points) on 4 vCPUs, summing to 2.9 min.", "Together these used 4.7 vCPU-hours."]}}